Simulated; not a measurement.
{"formula": "Ti4TaNb2", "space_group": "P-1", "property": "optical response and colour of a metal", "method": {"name": "r²SCAN", "program": "dft", "known_error": "In our tests on 21 metals, its reflectance near 633 nm missed the measured one by 4 percentage points in the median, but by 19 to 28 in copper, TiN and AuAl₂, and in an earlier test by 38 in VN."}, "notes": ["The spectrum is that of independent particles, without local fields or spin–orbit coupling. The free electrons' damping isn't calculated, but taken as 0.1 eV. The transitions between bands are smeared by 0.1 eV, and their lifetimes, which would smooth peaks and dips, are left out.", "A reflectance is a flat surface's at normal incidence, and the colour is that of its mirror reflection in daylight. They and ε are means over polarisations. The film is free-standing and has that mean ε, and the sunlight is AM1.5G. The sphere is far smaller than the wavelength, and a value for a range is a mean over photon energy. The dip is the lowest clear local minimum from 390 to 750 nm, and its place is only rough.", "The lowest plasmon is taken as the first energy at which ε₁ rises through zero with an ε₂ under 2, or under 5 if that zero is sharp. The strongest peak of energy loss can lie far higher. Over 8 eV ε₁ often grazes zero, so the plasmon can be many eV wide, and another zero could have counted. Its energy hasn't been tested against measurement."], "values": {"unscreened_plasma_energy_of_free_electrons_eV": 3.65, "least_unscreened_plasma_energy_over_polarisations_eV": 3.45, "polarisation_of_plasmon_and_onset": "none, as they are those of the mean ε", "lowest_plasmon_eV": 18.86, "interband_onset_eV": null, "reflectance_percent": {"450 nm": 49, "550 nm": 51, "633 nm": 57, "650 nm": 58}, "permittivity_at_633_nm": {"ε1": -4.3, "ε2": 18}, "dip_in_reflectance": {"wavelength_nm": 440, "reflectance_percent": 49}, "interband_ε2": {"0.5 eV": 142, "0.75 eV": 79, "1 eV": 50, "1.25 eV": 34, "1.5 eV": 23, "2 eV": 17, "3 eV": 17, "5 eV": 11}, "plasmonic_quality_−ε1/ε2_at_633_nm": 0.25, "colour_CIELAB": {"L*": 77, "a*": 3, "b*": 3, "C*": 4}, "sunlight_absorbed_by_an_opaque_piece_percent": 36, "daylight_through_a_10_nm_film_percent": 26, "width_of_hyperbolic_range_eV": 0.0, "absorption_of_a_small_sphere_in_water_um2_per_um3": {"400 to 700 nm": 15, "700 to 1350 nm": 4.3}, "mean_interband_ε2_from_800_to_2500_nm": 58}, "structure": {"cell": {"a": 2.864, "b": 7.068, "c": 7.088, "alpha": 118.54, "beta": 94.49, "gamma": 98.36}, "sites": [["Ti", "2i", 0.3346, 0.7119, 0.1488], ["Ti", "2i", 0.3388, 0.5801, 0.7117], ["Ta", "1a", 0, 0, 0], ["Nb", "2i", 0.1069, 0.8587, 0.5676]], "relaxed_in": "r²SCAN", "starting_structure": "a calculated one from the Alexandria database"}, "ground_state": {"method": "r²SCAN", "program": "dft", "energy_above_hull_meV_per_atom": 57, "magnetic_order": "none"}, "notes_on_the_results": {"notes": ["The free electrons' plasma energy is 3.65 eV (3.8 at 14° from a, 3.7 at 26° from b and 3.4 at 59° from c). The mean ε₁ first rises through zero at 2.32 eV, but with an ε₂ of 16 that is too damped to count as a plasmon. The lowest zero that is sharp, or has little loss, is the plasmon at 18.86 eV.", "The mean ε₂ of the transitions between bands is already over 1 at 0.3 eV, the lowest energy that is looked at, so no onset is given. A clear window, in which it stays under 1 just above the plasmon, is looked for only where the plasmon lies under 5 eV.", "At 633 nm, depending on the polarisation, the reflectance runs from 54 to 60%, a contrast of 6 points.", "The absorption of a small sphere of it in water has no strong, clear peak between 0.5 and 5 eV, but rises to 41 μm² per μm³ by 5 eV. The sphere's plasmon needs ε₁ near −3.5 and a small ε₂.", "From 3.29 eV to 3.92 eV, ε₁ is negative for one polarisation and positive for another, and that is the widest of several such stretches. But to count as hyperbolic it has to be larger in size than ε₂ in both, and no such range is 0.05 eV wide. Within that stretch it comes nearest at 3.75 eV, where ε is −1.2 + 20i at 40° from c and 1.1 + 18i at 26° from b."]}, "run_times": {"this_property": ["r²SCAN single point with independent-particle optics (7 atoms, 540 k-points, 117 bands, k·p interpolation between the k-points): 51 s on 16 vCPUs (AMD EPYC)."]}}